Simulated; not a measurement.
{"formula": "CoNb2O6", "space_group": "Pbcn", "property": "permittivity and refractive index", "units": {}, "notes": ["The starting structure is a measured one from the Crystallography Open Database, with 36 atoms in the primitive cell.", "The ground states with a U are in r²SCAN+U (U = 2.3 eV on Co) and PBE+U (U = 3.32 eV on Co).", "Each ground state has the lowest of a few collinear magnetic orders, which needn't be the real crystal's.", "A method without structure_from relaxed the crystal itself. Its time sums all of its runs on this crystal, with any search of magnetic orders. A method with structure_from starts from that ground state, whose runs its time leaves out, and so does one with relaxed_again_from, which then relaxes the crystal by its own method. Runs on elements and free atoms, which many crystals share, are mostly left out too. Machines differ, so like runs' times can differ severalfold. K-points are counted before symmetry."], "calculated": {"GGAs": [{"method": "BLYP", "program": "dft", "structure_from": "BLYP", "calculation": "the dielectric response", "magnetic_order_of_its_ground_state": "ferromagnetic, undecided", "qualified_as": {"refractive index": "of the electrons alone, at long wavelengths", "birefringence": "of the electrons alone, at long wavelengths; in size"}, "caution": "Some of these results are doubtful; see the notes after them.", "values": {"static permittivity": 32.4, "electronic permittivity": 7.14, "refractive index": 2.67, "birefringence": 0.251}, "details": {"static permittivity": "a mean over directions, with 27.7 along a, 28.1 along b and 41.4 along c of the calculated Pbcn cell", "electronic permittivity": "a mean over directions, with 6.99 along a, 6.54 along b and 7.89 along c of the calculated Pbcn cell", "refractive index": "a mean over directions, with 2.64 along a, 2.56 along b and 2.81 along c of the calculated Pbcn cell"}, "vCPU_hours": 34, "longest_run": "BLYP DFPT Γ-point phonons, permittivity and Born charges with their ground state (36 atoms, 100 k-points, 400-point k-mesh for the field's response in a reduced basis, spin-polarised): 63 min on 32 vCPUs (Intel Xeon)", "notes_on_the_results": {"notes": ["In BLYP, whose gaps are usually too narrow, the least direct gap is only 0.45 eV, so the index and the figures that follow from it may be too large."]}}, {"method": "PBE", "program": "dft", "structure_from": "PBE", "calculation": "the dielectric response", "magnetic_order_of_its_ground_state": "ferromagnetic, undecided", "qualified_as": {"refractive index": "of the electrons alone, at long wavelengths", "birefringence": "of the electrons alone, at long wavelengths; in size"}, "caution": "Some of these results are doubtful; see the notes after them.", "values": {"static permittivity": 31.2, "electronic permittivity": 7.74, "refractive index": 2.78, "birefringence": 0.303}, "details": {"static permittivity": "a mean over directions, with 25.5 along a, 26.9 along b and 41.3 along c of the calculated Pbcn cell", "electronic permittivity": "a mean over directions, with 7.46 along a, 7.03 along b and 8.72 along c of the calculated Pbcn cell", "refractive index": "a mean over directions, with 2.73 along a, 2.65 along b and 2.95 along c of the calculated Pbcn cell"}, "vCPU_hours": 47, "longest_run": "PBE DFPT Γ-point phonons, permittivity and Born charges with their ground state (36 atoms, 100 k-points, 400-point k-mesh for the field's response in a reduced basis, spin-polarised): 88 min on 32 vCPUs (Intel Xeon)", "notes_on_the_results": {"notes": ["In PBE, whose gaps are usually too narrow, the least direct gap is only 0.37 eV, so the index and the figures that follow from it may be too large."]}}, {"method": "revPBE", "program": "dft", "structure_from": "revPBE", "calculation": "the dielectric response", "magnetic_order_of_its_ground_state": "ferromagnetic, undecided", "qualified_as": {"refractive index": "of the electrons alone, at long wavelengths", "birefringence": "of the electrons alone, at long wavelengths; in size"}, "caution": "Some of these results are doubtful; see the notes after them.", "values": {"static permittivity": 33.8, "electronic permittivity": 7.03, "refractive index": 2.65, "birefringence": 0.231}, "details": {"static permittivity": "a mean over directions, with 29.1 along a, 29.3 along b and 42.8 along c of the calculated Pbcn cell", "electronic permittivity": "a mean over directions, with 6.94 along a, 6.47 along b and 7.69 along c of the calculated Pbcn cell", "refractive index": "a mean over directions, with 2.63 along a, 2.54 along b and 2.77 along c of the calculated Pbcn cell"}, "vCPU_hours": 26, "longest_run": "revPBE DFPT Γ-point phonons, permittivity and Born charges with their ground state (36 atoms, 100 k-points, 400-point k-mesh for the field's response in a reduced basis, spin-polarised): 50 min on 32 vCPUs (AMD EPYC)", "notes_on_the_results": {"notes": ["In revPBE, whose gaps are usually too narrow, the least direct gap is only 0.52 eV, so the index and the figures that follow from it may be too large."]}}, {"method": "RPBE", "program": "dft", "structure_from": "RPBE", "calculation": "the dielectric response", "magnetic_order_of_its_ground_state": "ferromagnetic, undecided", "qualified_as": {"refractive index": "of the electrons alone, at long wavelengths", "birefringence": "of the electrons alone, at long wavelengths; in size"}, "caution": "Some of these results are doubtful; see the notes after them.", "values": {"static permittivity": 35.0, "electronic permittivity": 6.85, "refractive index": 2.62, "birefringence": 0.218}, "details": {"static permittivity": "a mean over directions, with 31.1 along a, 30.4 along b and 43.4 along c of the calculated Pbcn cell", "electronic permittivity": "a mean over directions, with 6.79 along a, 6.31 along b and 7.45 along c of the calculated Pbcn cell", "refractive index": "a mean over directions, with 2.61 along a, 2.51 along b and 2.73 along c of the calculated Pbcn cell"}, "vCPU_hours": 28, "longest_run": "RPBE DFPT Γ-point phonons, permittivity and Born charges with their ground state (36 atoms, 100 k-points, 400-point k-mesh for the field's response in a reduced basis, spin-polarised): 52 min on 32 vCPUs (AMD EPYC)", "notes_on_the_results": {"notes": ["In RPBE, whose gaps are usually too narrow, the least direct gap is only 0.57 eV, so the index and the figures that follow from it may be too large."]}}], "GGAs with dispersion forces": [{"method": "PBE+D3", "program": "dft", "structure_from": "PBE+D3", "calculation": "the dielectric response", "magnetic_order_of_its_ground_state": "ferromagnetic, undecided", "qualified_as": {"refractive index": "of the electrons alone, at long wavelengths", "birefringence": "of the electrons alone, at long wavelengths; in size"}, "caution": "Some of these results are doubtful; see the notes after them.", "values": {"static permittivity": 29.7, "electronic permittivity": 7.93, "refractive index": 2.82, "birefringence": 0.29}, "details": {"static permittivity": "a mean over directions, with 24.1 along a, 25.2 along b and 39.7 along c of the calculated Pbcn cell", "electronic permittivity": "a mean over directions, with 7.67 along a, 7.23 along b and 8.88 along c of the calculated Pbcn cell", "refractive index": "a mean over directions, with 2.77 along a, 2.69 along b and 2.98 along c of the calculated Pbcn cell"}, "vCPU_hours": 62, "longest_run": "PBE+D3 DFPT Γ-point phonons, permittivity and Born charges with their ground state (36 atoms, 100 k-points, 400-point k-mesh for the field's response in a reduced basis, spin-polarised): 1.9 h on 32 vCPUs (Intel Xeon)", "notes_on_the_results": {"notes": ["In PBE+D3, whose gaps are usually too narrow, the least direct gap is only 0.35 eV, so the index and the figures that follow from it may be too large.", "D3's coefficients change steeply with this crystal's size, which may have given it a false cell, energy, modulus or magnetic order."]}}, {"method": "revPBE+D3", "program": "dft", "structure_from": "revPBE+D3", "calculation": "the dielectric response", "magnetic_order_of_its_ground_state": "ferromagnetic, undecided", "qualified_as": {"refractive index": "of the electrons alone, at long wavelengths", "birefringence": "of the electrons alone, at long wavelengths; in size"}, "caution": "Some of these results are doubtful; see the notes after them.", "values": {"static permittivity": 29.4, "electronic permittivity": 7.49, "refractive index": 2.74, "birefringence": 0.218}, "details": {"static permittivity": "a mean over directions, with 24 along a, 24.7 along b and 39.4 along c of the calculated Pbcn cell", "electronic permittivity": "a mean over directions, with 7.44 along a, 6.91 along b and 8.11 along c of the calculated Pbcn cell", "refractive index": "a mean over directions, with 2.73 along a, 2.63 along b and 2.85 along c of the calculated Pbcn cell"}, "vCPU_hours": 47, "longest_run": "revPBE+D3 DFPT Γ-point phonons, permittivity and Born charges with their ground state (36 atoms, 100 k-points, 400-point k-mesh for the field's response in a reduced basis, spin-polarised): 88 min on 32 vCPUs (Intel Xeon)", "notes_on_the_results": {"notes": ["In revPBE+D3, whose gaps are usually too narrow, the least direct gap is only 0.46 eV, so the index and the figures that follow from it may be too large.", "D3's coefficients change steeply with this crystal's size, which may have given it a false cell, energy, modulus or magnetic order."]}}], "meta-GGAs": [{"method": "r²SCAN+D3, with HSE06's ε∞", "program": "dft", "structure_from": "r²SCAN+D3", "calculation": "the dielectric response", "magnetic_order_of_its_ground_state": "ferromagnetic, undecided", "values": {"static permittivity": 24.1}, "details": {"static permittivity": "a mean over directions, with 18.5 along a, 20.5 along b and 33.4 along c of the calculated Pbcn cell"}, "vCPU_hours": 169, "longest_run": "HSE06 DFPT permittivity and Born charges with their ground state (36 atoms, 24 k-points, spin-polarised): 45 min on 32 vCPUs (AMD EPYC)", "time_is_shared_with": ["HSE06"]}, {"method": "r²SCAN+D4, with HSE06's ε∞", "program": "dft", "structure_from": "r²SCAN+D4", "calculation": "the dielectric response", "magnetic_order_of_its_ground_state": "ferromagnetic, undecided", "values": {"static permittivity": 24.1}, "details": {"static permittivity": "a mean over directions, with 18.4 along a, 20.4 along b and 33.4 along c of the calculated Pbcn cell"}, "vCPU_hours": 154, "longest_run": "HSE06 DFPT permittivity and Born charges with their ground state (36 atoms, 24 k-points, spin-polarised): 41 min on 32 vCPUs (AMD EPYC)", "time_is_shared_with": ["HSE06"]}, {"method": "r²SCAN+rVV10, with HSE06's ε∞", "program": "dft", "structure_from": "r²SCAN+rVV10", "calculation": "the dielectric response", "magnetic_order_of_its_ground_state": "ferromagnetic, undecided", "values": {"static permittivity": 23.7}, "details": {"static permittivity": "a mean over directions, with 18 along a, 20.1 along b and 33 along c of the calculated Pbcn cell"}, "vCPU_hours": 250, "longest_run": "r²SCAN+rVV10 finite-difference Γ-point phonons with their ground state (36 atoms, 60 k-points, spin-polarised): 2.0 h on 16 vCPUs (Intel Xeon)", "time_is_shared_with": ["HSE06"]}, {"method": "r²SCAN, with HSE06's ε∞", "program": "dft", "structure_from": "r²SCAN", "calculation": "the dielectric response", "magnetic_order_of_its_ground_state": "ferromagnetic, undecided", "values": {"static permittivity": 24.5}, "details": {"static permittivity": "a mean over directions, with 18.6 along a, 20.9 along b and 34 along c of the calculated Pbcn cell"}, "vCPU_hours": 259, "longest_run": "r²SCAN finite-difference Γ-point phonons with their ground state (36 atoms, 60 k-points, spin-polarised): 2.0 h on 16 vCPUs (Intel Xeon)", "time_is_shared_with": ["HSE06"]}], "functionals with a Hubbard U": [{"method": "PBE+U", "program": "dft", "structure_from": "PBE+U", "calculation": "the dielectric response", "magnetic_order_of_its_ground_state": "ferromagnetic, undecided", "qualified_as": {"refractive index": "of the electrons alone, at long wavelengths", "birefringence": "of the electrons alone, at long wavelengths; in size"}, "values": {"static permittivity": 28.1, "electronic permittivity": 5.75, "refractive index": 2.4, "birefringence": 0.143}, "details": {"static permittivity": "a mean over directions, with 21.6 along a, 24.6 along b and 38 along c of the calculated Pbcn cell", "electronic permittivity": "a mean over directions, with 5.66 along a, 5.45 along b and 6.14 along c of the calculated Pbcn cell", "refractive index": "a mean over directions, with 2.38 along a, 2.34 along b and 2.48 along c of the calculated Pbcn cell"}, "vCPU_hours": 16, "longest_run": "PBE+U DFPT Γ-point phonons, permittivity and Born charges with their ground state (36 atoms, 40 k-points, 160-point k-mesh for the field's response in a reduced basis, spin-polarised): 59 min on 16 vCPUs (AMD EPYC)"}, {"method": "r²SCAN+U, with HSE06's ε∞", "program": "dft", "structure_from": "r²SCAN+U", "calculation": "the dielectric response", "magnetic_order_of_its_ground_state": "ferromagnetic, undecided", "values": {"static permittivity": 23.9}, "details": {"static permittivity": "a mean over directions, with 17.7 along a, 20.8 along b and 33.1 along c of the calculated Pbcn cell"}, "vCPU_hours": 74, "longest_run": "r²SCAN+U finite-difference Γ-point phonons with their ground state (36 atoms, 40 k-points, spin-polarised): 58 min on 16 vCPUs (Intel Xeon)", "time_is_shared_with": ["HSE06"]}], "hybrid functionals": [{"method": "B3LYP", "program": "dft", "structure_from": "B3LYP", "calculation": "the dielectric response", "magnetic_order_of_its_ground_state": "ferromagnetic, undecided", "qualified_as": {"refractive index": "of the electrons alone, at long wavelengths", "birefringence": "of the electrons alone, at long wavelengths; in size"}, "values": {"static permittivity": 25.5, "electronic permittivity": 4.94, "refractive index": 2.22, "birefringence": 0.124}, "details": {"static permittivity": "a mean over directions, with 20.3 along a, 22.4 along b and 33.7 along c of the calculated Pbcn cell", "electronic permittivity": "a mean over directions, with 4.87 along a, 4.7 along b and 5.25 along c of the calculated Pbcn cell", "refractive index": "a mean over directions, with 2.21 along a, 2.17 along b and 2.29 along c of the calculated Pbcn cell"}, "vCPU_hours": 115, "longest_run": "B3LYP DFPT Γ-point phonons with their ground state (36 atoms, 12 k-points, spin-polarised): 3.0 h on 32 vCPUs (Intel Xeon)"}, {"method": "HSE06", "program": "dft", "structure_from": "r²SCAN+U", "calculation": "the dielectric response", "magnetic_order_of_its_ground_state": "ferromagnetic, undecided", "qualified_as": {"electronic permittivity": "on the structure from r²SCAN+U", "refractive index": "on the structure from r²SCAN+U, of the electrons alone, at long wavelengths", "birefringence": "on the structure from r²SCAN+U, of the electrons alone, at long wavelengths; in size"}, "values": {"electronic permittivity": 4.93, "refractive index": 2.22, "birefringence": 0.117}, "details": {"electronic permittivity": "a mean over directions, with 4.85 along a, 4.72 along b and 5.24 along c of the calculated Pbcn cell", "refractive index": "a mean over directions, with 2.2 along a, 2.17 along b and 2.29 along c of the calculated Pbcn cell"}, "vCPU_hours": 13, "longest_run": "HSE06 DFPT permittivity and Born charges with their ground state (36 atoms, 12 k-points, spin-polarised): 20 min on 32 vCPUs (AMD EPYC)", "time_is_shared_with": ["r²SCAN+U, with HSE06's ε∞"]}, {"method": "HSE06", "program": "dft", "structure_from": "HSE06", "calculation": "the dielectric response", "magnetic_order_of_its_ground_state": "ferromagnetic, undecided", "qualified_as": {"refractive index": "of the electrons alone, at long wavelengths", "birefringence": "of the electrons alone, at long wavelengths; in size"}, "values": {"static permittivity": 24.2, "electronic permittivity": 4.86, "refractive index": 2.21, "birefringence": 0.117}, "details": {"static permittivity": "a mean over directions, with 18.7 along a, 21.2 along b and 32.5 along c of the calculated Pbcn cell", "electronic permittivity": "a mean over directions, with 4.78 along a, 4.65 along b and 5.16 along c of the calculated Pbcn cell", "refractive index": "a mean over directions, with 2.19 along a, 2.16 along b and 2.27 along c of the calculated Pbcn cell"}, "vCPU_hours": 82, "longest_run": "HSE06 DFPT Γ-point phonons with their ground state (36 atoms, 12 k-points, spin-polarised): 2.2 h on 32 vCPUs (AMD EPYC)"}, {"method": "HSE06", "program": "dft", "structure_from": "r²SCAN", "calculation": "the dielectric response", "magnetic_order_of_its_ground_state": "ferromagnetic, undecided", "qualified_as": {"electronic permittivity": "on the structure from r²SCAN", "refractive index": "on the structure from r²SCAN, of the electrons alone, at long wavelengths", "birefringence": "on the structure from r²SCAN, of the electrons alone, at long wavelengths; in size"}, "values": {"electronic permittivity": 5.02, "refractive index": 2.24, "birefringence": 0.121}, "details": {"electronic permittivity": "a mean over directions, with 4.95 along a, 4.78 along b and 5.33 along c of the calculated Pbcn cell", "refractive index": "a mean over directions, with 2.22 along a, 2.19 along b and 2.31 along c of the calculated Pbcn cell"}, "vCPU_hours": 63, "longest_run": "HSE06 DFPT permittivity and Born charges with their ground state (36 atoms, 24 k-points, spin-polarised): 2.0 h on 32 vCPUs (Intel Xeon)", "time_is_shared_with": ["r²SCAN, with HSE06's ε∞"]}, {"method": "HSE06", "program": "dft", "structure_from": "r²SCAN+rVV10", "calculation": "the dielectric response", "magnetic_order_of_its_ground_state": "ferromagnetic, undecided", "qualified_as": {"electronic permittivity": "on the structure from r²SCAN+rVV10", "refractive index": "on the structure from r²SCAN+rVV10, of the electrons alone, at long wavelengths", "birefringence": "on the structure from r²SCAN+rVV10, of the electrons alone, at long wavelengths; in size"}, "values": {"electronic permittivity": 5.06, "refractive index": 2.25, "birefringence": 0.12}, "details": {"electronic permittivity": "a mean over directions, with 4.99 along a, 4.83 along b and 5.37 along c of the calculated Pbcn cell", "refractive index": "a mean over directions, with 2.23 along a, 2.2 along b and 2.32 along c of the calculated Pbcn cell"}, "vCPU_hours": 44, "longest_run": "HSE06 DFPT permittivity and Born charges with their ground state (36 atoms, 24 k-points, spin-polarised): 81 min on 32 vCPUs (Intel Xeon)", "time_is_shared_with": ["r²SCAN+rVV10, with HSE06's ε∞"]}, {"method": "HSE06", "program": "dft", "structure_from": "r²SCAN+D3", "calculation": "the dielectric response", "magnetic_order_of_its_ground_state": "ferromagnetic, undecided", "qualified_as": {"electronic permittivity": "on the structure from r²SCAN+D3", "refractive index": "on the structure from r²SCAN+D3, of the electrons alone, at long wavelengths", "birefringence": "on the structure from r²SCAN+D3, of the electrons alone, at long wavelengths; in size"}, "values": {"electronic permittivity": 5.02, "refractive index": 2.24, "birefringence": 0.119}, "details": {"electronic permittivity": "a mean over directions, with 4.94 along a, 4.79 along b and 5.33 along c of the calculated Pbcn cell", "refractive index": "a mean over directions, with 2.22 along a, 2.19 along b and 2.31 along c of the calculated Pbcn cell"}, "vCPU_hours": 26, "longest_run": "HSE06 DFPT permittivity and Born charges with their ground state (36 atoms, 24 k-points, spin-polarised): 45 min on 32 vCPUs (AMD EPYC)", "time_is_shared_with": ["r²SCAN+D3, with HSE06's ε∞"]}, {"method": "HSE06", "program": "dft", "structure_from": "r²SCAN+D4", "calculation": "the dielectric response", "magnetic_order_of_its_ground_state": "ferromagnetic, undecided", "qualified_as": {"electronic permittivity": "on the structure from r²SCAN+D4", "refractive index": "on the structure from r²SCAN+D4, of the electrons alone, at long wavelengths", "birefringence": "on the structure from r²SCAN+D4, of the electrons alone, at long wavelengths; in size"}, "values": {"electronic permittivity": 5.04, "refractive index": 2.24, "birefringence": 0.12}, "details": {"electronic permittivity": "a mean over directions, with 4.96 along a, 4.8 along b and 5.34 along c of the calculated Pbcn cell", "refractive index": "a mean over directions, with 2.23 along a, 2.19 along b and 2.31 along c of the calculated Pbcn cell"}, "vCPU_hours": 22, "longest_run": "HSE06 DFPT permittivity and Born charges with their ground state (36 atoms, 24 k-points, spin-polarised): 41 min on 32 vCPUs (AMD EPYC)", "time_is_shared_with": ["r²SCAN+D4, with HSE06's ε∞"]}, {"method": "HSE06+D3", "program": "dft", "structure_from": "HSE06+D3", "calculation": "the dielectric response", "magnetic_order_of_its_ground_state": "ferromagnetic, undecided", "qualified_as": {"refractive index": "of the electrons alone, at long wavelengths", "birefringence": "of the electrons alone, at long wavelengths; in size"}, "caution": "Some of these results are doubtful; see the notes after them.", "values": {"static permittivity": 22.8, "electronic permittivity": 4.93, "refractive index": 2.22, "birefringence": 0.116}, "details": {"static permittivity": "a mean over directions, with 17.4 along a, 19.8 along b and 31.1 along c of the calculated Pbcn cell", "electronic permittivity": "a mean over directions, with 4.85 along a, 4.71 along b and 5.23 along c of the calculated Pbcn cell", "refractive index": "a mean over directions, with 2.2 along a, 2.17 along b and 2.29 along c of the calculated Pbcn cell"}, "vCPU_hours": 78, "longest_run": "HSE06+D3 DFPT Γ-point phonons with their ground state (36 atoms, 12 k-points, spin-polarised): 96 min on 32 vCPUs (AMD EPYC)", "notes_on_the_results": {"notes": ["D3's coefficients change steeply with this crystal's size, which may have given it a false cell, energy, modulus or magnetic order."]}}, {"method": "HSEsol", "program": "dft", "structure_from": "HSEsol", "calculation": "the dielectric response", "magnetic_order_of_its_ground_state": "ferromagnetic, undecided", "qualified_as": {"refractive index": "of the electrons alone, at long wavelengths", "birefringence": "of the electrons alone, at long wavelengths; in size"}, "values": {"static permittivity": 22.6, "electronic permittivity": 5.02, "refractive index": 2.24, "birefringence": 0.116}, "details": {"static permittivity": "a mean over directions, with 17.2 along a, 19.7 along b and 30.8 along c of the calculated Pbcn cell", "electronic permittivity": "a mean over directions, with 4.95 along a, 4.8 along b and 5.32 along c of the calculated Pbcn cell", "refractive index": "a mean over directions, with 2.23 along a, 2.19 along b and 2.31 along c of the calculated Pbcn cell"}, "vCPU_hours": 85, "longest_run": "HSEsol DFPT Γ-point phonons with their ground state (36 atoms, 12 k-points, spin-polarised): 1.8 h on 32 vCPUs (AMD EPYC)"}, {"method": "PBE0", "program": "dft", "structure_from": "PBE0", "calculation": "the dielectric response", "magnetic_order_of_its_ground_state": "ferromagnetic, undecided", "qualified_as": {"refractive index": "of the electrons alone, at long wavelengths", "birefringence": "of the electrons alone, at long wavelengths; in size"}, "values": {"static permittivity": 24.0, "electronic permittivity": 4.83, "refractive index": 2.2, "birefringence": 0.117}, "details": {"static permittivity": "a mean over directions, with 18.6 along a, 21.1 along b and 32.4 along c of the calculated Pbcn cell", "electronic permittivity": "a mean over directions, with 4.75 along a, 4.62 along b and 5.13 along c of the calculated Pbcn cell", "refractive index": "a mean over directions, with 2.18 along a, 2.15 along b and 2.27 along c of the calculated Pbcn cell"}, "vCPU_hours": 90, "longest_run": "PBE0 DFPT Γ-point phonons with their ground state (36 atoms, 12 k-points, spin-polarised): 2.5 h on 32 vCPUs (Intel Xeon)"}]}, "without_a_value": [{"methods": ["the dielectric response, on r²SCANh"], "why": "It ran, and gave no value of this that we count. Its report says: A magnet's response isn't set up here in r²SCANh."}, {"methods": ["the dielectric response, on r²SCAN0"], "why": "It ran, and gave no value of this that we count. Its report says: A magnet's response isn't set up here in r²SCAN0."}, {"methods": ["the dielectric response, on LDA"], "why": "Our set-up doesn't run it: A permittivity needs an insulator, and this crystal has no gap, or almost none. That goes by its ground state in LDA, and not by the real crystal."}, {"methods": ["the dielectric response, on PBEsol"], "why": "Our set-up doesn't run it: A permittivity needs an insulator, and this crystal has no gap, or almost none. That goes by its ground state in PBEsol, and not by the real crystal."}]}